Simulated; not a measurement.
{"formula": "RbH2PO4", "space_group": "I-42d", "property": "the elastic constants, and the bulk, shear and Young's moduli", "method": {"name": "small strains, starting from the crystal as relaxed in PBEsol", "program": "our DFT code", "run_in": "PBEsol", "as_run": ["Our DFT code strained the relaxed crystal, in PBEsol."], "in_general": "The cell is strained slightly along each independent direction, its atoms are relaxed, and the elastic constants are read from the stresses, in the ground state's own method and magnetic order. The moduli are Hill's means for a dense polycrystal at 0 K. They say how a perfect crystal gives at first, and nothing of when it yields or breaks. Our DFT code, VASP or ABINIT gives the forces and stresses, and our own scripts fit the constants to them. Outside our DFT code they also relax the atoms, and they correct VASP's stress for its cutoff.", "caveats": ["In the real crystal, the H of each of the shortest hydrogen bonds lies in one of two places at random. Here it lies midway between them."]}, "notes": ["Our DFT code strained the relaxed crystal, in PBEsol."], "caution": "Some of these results are doubtful; see the notes after them.", "structure": {"cell": {"a": 7.601, "c": 7.22}, "sites": [["Rb", "4a", 0, 0, 0], ["H", "8d", 0.3643, 0.25, 0.125], ["P", "4b", 0, 0, 0.5], ["O", "16e", 0.0916, 0.6405, 0.8727]], "relaxed_in": "PBEsol", "starting_structure": "a calculated one from the Materials Project"}, "values": {"bulk_modulus_in_GPa": null, "shear_modulus_in_GPa": null, "Young's_modulus_in_GPa": null}, "notes_on_the_results": {"notes": ["Stiffness: a strain of about 1% moves atoms by up to 0.16 Å, too far for the stresses to be taken as linear in it, so there are no reliable elastic constants. The crystal is very soft along that motion, or unstable. Atoms of the site H move furthest, one of them roughly along b, under the strain ε₃ = −1%, ε₆ = +1.5% (x along a and y in the plane of a and b).", "A linear fit to the stresses all the same gives, in GPa, C₁₁ = 72.2, C₁₂ = −13.1, C₁₃ = 24.8, C₃₃ = 65.3, C₄₄ = 10.2, C₆₆ = 7.5 (atoms relaxed under strains of about 1%, x along a and y in the plane of a and b). Hill's mean of those gives a bulk modulus of 30.3 GPa and a shear modulus of 14.5 GPa. These numbers may be far off, and don't count as results."]}, "run_times": {"this_calculation": ["Our DFT code, PBEsol relaxation in a fixed cell for the elastic constants, 4 runs (16 atoms, 5×5×5 k-mesh): from 29 s (6 steps) to 3.0 min (19 steps) on 16 vCPUs, summing to 6.9 min."]}}